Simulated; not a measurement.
{"material": "monolayer MoSe₂ on AuIn₂(111)", "family": "contacts to monolayer semiconductors", "design": {"channel": "MoSe2", "contact": "AuIn2", "face": null}, "system": "monolayer MoSe₂ on AuIn₂(111)", "channel": "MoSe₂", "contact": "AuIn₂", "contact_structure": "fluorite", "contact_face": "(111)", "method": "One unstrained sheet on a slab of the contact, relaxed in r²SCAN+rVV10 by our DFT code, with 0.1 eV of Gaussian smearing, from a structure that the learned potential PET-MAD had chosen and relaxed. The free sheet's HSE06 band edges, with spin–orbit shifts from r²SCAN in VASP, are placed by the electrostatic potential at the sheet's innermost atoms. The values are the cells' weighted mean.", "check_against_measurements": {"summary": "Against published spectra of 18 monolayers on clean conductors (such as those of Bruix et al.), hole barriers were 0.20 eV off (root mean square, and 0.64 at worst), and the change from one channel to another 0.13 eV off, while three monolayer transistors' electron barriers (Xing et al. and Liu et al.) were 0.16 to 0.63 eV under the calculated ones. The change from one contact to another is much less sure: in those spectra it was 0.23 eV off, no better than predicting no change (0.20), and in devices, mostly of thicker flakes that were calculated as one sheet, it was 0.34 eV off against 0.42, a gain that rests on one laboratory's series, with only 5 of 14 large calculated changes measured at half their size or more. One more measured contact gave no result, as its relaxation didn't settle. A later comparison, with one spectrum each of MoSSe, WSSe, PtTe₂, phosphorene, arsenene and PbI₂ (such as that of Sakano et al.), was worse: their hole barriers were 0.38 eV off (0.73 for phosphorene), and a change of channel 0.41 eV, against 0.73 for predicting none. Beyond those, only the dichalcogenides of Mo and W, PtSe₂, InSe and GaSe were compared. The other properties, the metallic compounds and most of the other contacts weren't.", "properties": {"electron barrier": {"bar": "missed, with an error of 0.23 eV in a change of contact in spectra, against 0.20 for predicting no change, though it met the bar in devices and, over all the spectra, for a change of channel", "least_change_taken_as_resolved": "0.45 eV"}, "hole barrier": {"bar": "missed, with an error of 0.23 eV in a change of contact in spectra, against 0.20 for predicting no change, though it met the bar in devices and, over all the spectra, for a change of channel", "least_change_taken_as_resolved": "0.45 eV"}}, "failed": {"a barrier's change between two contacts, against spectra": "an error in a change of 0.23 eV, against a bar of 0.40 and 0.20 for predicting no change, though it beat that against devices"}}, "limits": "This is an ideal, clean and static contact to an undoped sheet, unlike a metal that is evaporated straight onto one. The free sheet's edges are moved rigidly, which leaves out the contact's screening of the gap and the mixing of their states. Barriers read from transistors can be far lower. Only pure Fe, Co and Ni have spin, and no charge density wave is looked for. The sheet can shift one thin slab's work function by up to about 0.3 eV.", "definitions": "The electron barrier is the sheet's conduction edge less the Fermi level, and the hole barrier the Fermi level less its valence edge. The spacing is between the two facing planes of atoms. The work of separation parts the two without letting either relax.", "free_sheet": {"structure": "2H", "lattice_A": [3.304, 3.304], "ionisation_energy_eV": 5.622, "electron_affinity_eV": 3.817}, "values": {"electron_barrier_eV": 0.639, "hole_barrier_eV": 1.166, "work_function_of_slab_underside_eV": 4.205, "vacuum_level_change_on_adding_sheet_eV": 0.26, "rigid_work_of_separation_J_per_m2": 0.441, "spacing_between_outer_planes_A": 2.887}, "cells": [{"contact_thickness": "9 planes", "contact_strains": [-0.0247, -0.0247], "area_A2": 122.88, "weight": 0.5, "values": {"electron_barrier_eV": 0.672, "hole_barrier_eV": 1.133, "work_function_of_slab_underside_eV": 4.234, "vacuum_level_change_on_adding_sheet_eV": 0.264, "rigid_work_of_separation_J_per_m2": 0.441, "spacing_between_outer_planes_A": 2.888}, "largest_force_eV_per_A": 0.01, "structure_from_learned_potential": {"cell_A": [[-3.304, 11.444, 0.0], [-8.259, -8.583, 0.0], [0.0, 0.0, 30.165]], "symbols": ["Mo", "Se", "Se", "Mo", "Se", "Se", "Mo", "Se", "Se", "Mo", "Se", "Se", "Mo", "Se", "Se", "Mo", "Se", "Se", "Mo", "Se", "Se", "Mo", "Se", "Se", "Mo", "Se", "Se", "Mo", "Se", "Se", "Mo", "Se", "Se", "Mo", "Se", "Se", "Mo", "Se", "Se", "In", "In", "In", "In", "In", "In", "In", "Au", "Au", "Au", "Au", "Au", "Au", "Au", "In", "In", "In", "In", "In", "In", "In", "In", "In", "In", "In", "In", "In", "In", "Au", "Au", "Au", "Au", "Au", "Au", "Au", "In", "In", "In", "In", "In", "In", "In", "In", "In", "In", "In", "In", "In", "In", "Au", "Au", "Au", "Au", "Au", "Au", "Au", "In", "In", "In", "In", "In", "In", "In"], "positions_A": [[-16.837, -4.247, 21.476], [-16.819, -2.349, 23.146], [-16.843, -2.332, 19.838], [-18.484, -1.388, 21.507], [-18.476, 0.519, 23.165], [-18.486, 0.509, 19.846], [-20.131, 1.467, 21.504], [-20.137, 3.388, 23.143], [-20.132, 3.358, 19.831], [-15.177, -1.383, 21.474], [-15.166, 0.518, 23.133], [-15.187, 0.516, 19.808], [-16.829, 1.463, 21.487], [-16.826, 3.379, 23.137], [-16.823, 3.36, 19.831], [-18.482, 4.322, 21.477], [-18.48, 6.239, 23.129], [-18.483, 6.238, 19.845], [-13.524, 1.471, 21.455], [-13.527, 3.37, 23.126], [-13.517, 3.382, 19.8], [-15.171, 4.326, 21.468], [-15.184, 6.232, 23.139], [-15.156, 6.247, 19.836], [-16.822, 7.198, 21.474], [-16.827, 9.101, 23.133], [-16.822, 9.116, 19.827], [-10.225, 1.469, 21.465], [-10.224, 3.375, 23.132], [-10.232, 3.381, 19.818], [-11.877, 4.334, 21.475], [-11.876, 6.228, 23.158], [-11.87, 6.252, 19.838], [-13.518, 7.196, 21.499], [-13.533, 9.104, 23.156], [-13.51, 9.099, 19.838], [-15.17, 10.06, 21.475], [-15.181, 11.968, 23.125], [-15.171, 11.958, 19.798], [-0.001, -0.006, 17.019], [-2.607, 3.667, 16.954], [-4.476, -0.393, 16.99], [-6.359, -4.501, 16.963], [-5.199, 7.36, 16.99], [-7.084, 3.269, 16.921], [-8.976, -0.807, 16.968], [-4.726, 2.178, 15.917], [-7.3, 5.858, 15.928], [-9.214, 1.78, 15.936], [-2.846, 6.265, 15.965], [-6.598, -1.892, 15.978], [-8.489, -6.011, 15.965], [-2.118, -1.494, 15.955], [-2.36, 1.09, 14.858], [-4.956, 4.768, 14.858], [-6.843, 0.681, 14.858], [-8.731, -3.406, 14.858], [-4.248, -2.997, 14.858], [-9.439, 4.36, 14.858], [-3.068, 8.856, 14.858], [-9.203, 1.771, 13.022], [-8.495, -5.995, 13.022], [-2.124, -1.499, 13.022], [-7.315, 5.858, 13.022], [-2.832, 6.267, 13.022], [-4.72, 2.18, 13.022], [-6.607, -1.907, 13.022], [-2.36, 1.09, 11.952], [-4.956, 4.768, 11.952], [-6.843, 0.681, 11.952], [-8.731, -3.406, 11.952], [-4.248, -2.997, 11.952], [-9.439, 4.36, 11.952], [-3.068, 8.856, 11.952], [0.0, 0.0, 10.884], [-2.596, 3.678, 10.884], [-4.484, -0.409, 10.884], [-6.371, -4.496, 10.884], [-5.192, 7.357, 10.884], [-7.079, 3.27, 10.884], [-8.967, -0.817, 10.884], [-6.843, 0.681, 9.054], [-9.439, 4.36, 9.054], [-3.068, 8.856, 9.054], [-4.956, 4.768, 9.054], [-8.731, -3.406, 9.054], [-2.36, 1.09, 9.054], [-4.248, -2.997, 9.054], [0.0, 0.0, 7.935], [-2.596, 3.678, 7.935], [-4.484, -0.409, 7.935], [-6.371, -4.496, 7.935], [-5.192, 7.357, 7.935], [-7.079, 3.27, 7.935], [-8.967, -0.817, 7.935], [-9.203, 1.771, 7.0], [-8.495, -5.995, 7.0], [-2.124, -1.499, 7.0], [-7.315, 5.858, 7.0], [-2.832, 6.267, 7.0], [-4.72, 2.18, 7.0], [-6.607, -1.907, 7.0]]}, "structure_after_dft": {"cell_A": [[-3.304, 11.444, 0.0], [-8.259, -8.583, 0.0], [0.0, 0.0, 30.165]], "symbols": ["Mo", "Se", "Se", "Mo", "Se", "Se", "Mo", "Se", "Se", "Mo", "Se", "Se", "Mo", "Se", "Se", "Mo", "Se", "Se", "Mo", "Se", "Se", "Mo", "Se", "Se", "Mo", "Se", "Se", "Mo", "Se", "Se", "Mo", "Se", "Se", "Mo", "Se", "Se", "Mo", "Se", "Se", "In", "In", "In", "In", "In", "In", "In", "Au", "Au", "Au", "Au", "Au", "Au", "Au", "In", "In", "In", "In", "In", "In", "In", "In", "In", "In", "In", "In", "In", "In", "Au", "Au", "Au", "Au", "Au", "Au", "Au", "In", "In", "In", "In", "In", "In", "In", "In", "In", "In", "In", "In", "In", "In", "Au", "Au", "Au", "Au", "Au", "Au", "Au", "In", "In", "In", "In", "In", "In", "In"], "positions_A": [[-16.828, -4.241, 21.508], [-16.819, -2.33, 23.156], [-16.826, -2.34, 19.837], [-18.477, -1.384, 21.5], [-18.474, 0.524, 23.153], [-18.481, 0.518, 19.826], [-20.129, 1.473, 21.497], [-20.144, 3.383, 23.151], [-20.122, 3.38, 19.828], [-15.17, -1.383, 21.486], [-15.16, 0.528, 23.127], [-15.182, 0.514, 19.792], [-16.826, 1.47, 21.484], [-16.818, 3.373, 23.15], [-16.834, 3.382, 19.832], [-18.481, 4.331, 21.511], [-18.479, 6.243, 23.168], [-18.475, 6.244, 19.87], [-13.52, 1.474, 21.445], [-13.516, 3.369, 23.121], [-13.523, 3.39, 19.785], [-15.171, 4.33, 21.484], [-15.164, 6.232, 23.157], [-15.173, 6.245, 19.843], [-16.819, 7.196, 21.514], [-16.817, 9.117, 23.149], [-16.821, 9.096, 19.832], [-10.22, 1.476, 21.471], [-10.23, 3.379, 23.139], [-10.211, 3.392, 19.814], [-11.871, 4.338, 21.472], [-11.867, 6.234, 23.149], [-11.867, 6.253, 19.82], [-13.516, 7.196, 21.499], [-13.524, 9.107, 23.15], [-13.512, 9.098, 19.822], [-15.166, 10.058, 21.477], [-15.179, 11.972, 23.118], [-15.164, 11.96, 19.781], [-0.007, -0.008, 16.985], [-2.594, 3.67, 16.916], [-4.473, -0.41, 16.952], [-6.365, -4.495, 16.926], [-5.19, 7.37, 16.949], [-7.081, 3.27, 16.87], [-8.977, -0.812, 16.937], [-4.717, 2.173, 15.871], [-7.306, 5.867, 15.874], [-9.217, 1.773, 15.876], [-2.842, 6.265, 15.888], [-6.605, -1.897, 15.897], [-8.488, -6.01, 15.892], [-2.12, -1.494, 15.879], [-2.36, 1.09, 14.845], [-4.956, 4.768, 14.845], [-6.843, 0.681, 14.845], [-8.731, -3.406, 14.845], [-4.248, -2.997, 14.845], [-9.439, 4.36, 14.845], [-3.068, 8.856, 14.845], [-9.203, 1.771, 13.003], [-8.495, -5.995, 13.003], [-2.124, -1.499, 13.003], [-7.315, 5.858, 13.003], [-2.832, 6.267, 13.003], [-4.72, 2.18, 13.003], [-6.607, -1.907, 13.003], [-2.36, 1.09, 11.961], [-4.956, 4.768, 11.961], [-6.843, 0.681, 11.961], [-8.731, -3.406, 11.961], [-4.248, -2.997, 11.961], [-9.439, 4.36, 11.961], [-3.068, 8.856, 11.961], [0.0, 0.0, 10.916], [-2.596, 3.678, 10.916], [-4.484, -0.409, 10.916], [-6.371, -4.496, 10.916], [-5.192, 7.357, 10.916], [-7.079, 3.27, 10.916], [-8.967, -0.817, 10.916], [-6.843, 0.681, 9.089], [-9.439, 4.36, 9.089], [-3.068, 8.856, 9.089], [-4.956, 4.768, 9.089], [-8.731, -3.406, 9.089], [-2.36, 1.09, 9.089], [-4.248, -2.997, 9.089], [0.0, 0.0, 8.03], [-2.596, 3.678, 8.03], [-4.484, -0.409, 8.03], [-6.371, -4.496, 8.03], [-5.192, 7.357, 8.03], [-7.079, 3.27, 8.03], [-8.967, -0.817, 8.03], [-9.203, 1.771, 6.972], [-8.495, -5.995, 6.972], [-2.124, -1.499, 6.972], [-7.315, 5.858, 6.972], [-2.832, 6.267, 6.972], [-4.72, 2.18, 6.972], [-6.607, -1.907, 6.972]]}}, {"contact_thickness": "12 planes", "contact_strains": [-0.0247, -0.0247], "area_A2": 122.88, "weight": 0.5, "values": {"electron_barrier_eV": 0.606, "hole_barrier_eV": 1.199, "work_function_of_slab_underside_eV": 4.175, "vacuum_level_change_on_adding_sheet_eV": 0.256, "rigid_work_of_separation_J_per_m2": 0.441, "spacing_between_outer_planes_A": 2.886}, "largest_force_eV_per_A": 0.011, "structure_from_learned_potential": {"cell_A": [[-3.304, 11.444, 0.0], [-8.259, -8.583, 0.0], [0.0, 0.0, 34.113]], "symbols": ["Mo", "Se", "Se", "Mo", "Se", "Se", "Mo", "Se", "Se", "Mo", "Se", "Se", "Mo", "Se", "Se", "Mo", "Se", "Se", "Mo", "Se", "Se", "Mo", "Se", "Se", "Mo", "Se", "Se", "Mo", "Se", "Se", "Mo", "Se", "Se", "Mo", "Se", "Se", "Mo", "Se", "Se", "In", "In", "In", "In", "In", "In", "In", "Au", "Au", "Au", "Au", "Au", "Au", "Au", "In", "In", "In", "In", "In", "In", "In", "In", "In", "In", "In", "In", "In", "In", "Au", "Au", "Au", "Au", "Au", "Au", "Au", "In", "In", "In", "In", "In", "In", "In", "In", "In", "In", "In", "In", "In", "In", "Au", "Au", "Au", "Au", "Au", "Au", "Au", "In", "In", "In", "In", "In", "In", "In", "In", "In", "In", "In", "In", "In", "In", "Au", "Au", "Au", "Au", "Au", "Au", "Au", "In", "In", "In", "In", "In", "In", "In"], "positions_A": [[-16.835, -4.247, 25.426], [-16.818, -2.349, 27.095], [-16.841, -2.333, 23.787], [-18.483, -1.389, 25.455], [-18.474, 0.518, 27.113], [-18.484, 0.508, 23.795], [-20.13, 1.467, 25.452], [-20.135, 3.387, 27.092], [-20.131, 3.357, 23.78], [-15.176, -1.384, 25.423], [-15.164, 0.517, 27.082], [-15.185, 0.516, 23.757], [-16.827, 1.462, 25.436], [-16.825, 3.378, 27.085], [-16.822, 3.359, 23.78], [-18.481, 4.322, 25.426], [-18.478, 6.238, 27.078], [-18.481, 6.237, 23.795], [-13.523, 1.47, 25.404], [-13.526, 3.369, 27.075], [-13.515, 3.382, 23.75], [-15.17, 4.325, 25.418], [-15.182, 6.231, 27.088], [-15.155, 6.246, 23.786], [-16.821, 7.197, 25.423], [-16.825, 9.1, 27.082], [-16.821, 9.115, 23.776], [-10.224, 1.469, 25.415], [-10.222, 3.374, 27.081], [-10.23, 3.38, 23.768], [-11.875, 4.333, 25.424], [-11.874, 6.228, 27.107], [-11.868, 6.25, 23.787], [-13.516, 7.195, 25.448], [-13.531, 9.103, 27.105], [-13.508, 9.098, 23.787], [-15.169, 10.059, 25.424], [-15.179, 11.967, 27.074], [-15.169, 11.957, 23.747], [-0.001, -0.007, 20.969], [-2.606, 3.666, 20.902], [-4.475, -0.394, 20.939], [-6.359, -4.501, 20.913], [-5.199, 7.36, 20.939], [-7.084, 3.268, 20.868], [-8.976, -0.808, 20.918], [-4.725, 2.178, 19.868], [-7.3, 5.858, 19.879], [-9.215, 1.779, 19.887], [-2.846, 6.264, 19.916], [-6.598, -1.893, 19.93], [-8.488, -6.013, 19.916], [-2.118, -1.495, 19.905], [-2.36, 1.09, 18.81], [-4.956, 4.768, 18.81], [-6.843, 0.681, 18.81], [-8.731, -3.406, 18.81], [-4.248, -2.997, 18.81], [-9.439, 4.36, 18.81], [-3.068, 8.856, 18.81], [-9.203, 1.771, 16.965], [-8.495, -5.995, 16.965], [-2.124, -1.499, 16.965], [-7.315, 5.858, 16.965], [-2.832, 6.267, 16.965], [-4.72, 2.18, 16.965], [-6.607, -1.907, 16.965], [-2.36, 1.09, 15.908], [-4.956, 4.768, 15.908], [-6.843, 0.681, 15.908], [-8.731, -3.406, 15.908], [-4.248, -2.997, 15.908], [-9.439, 4.36, 15.908], [-3.068, 8.856, 15.908], [0.0, 0.0, 14.842], [-2.596, 3.678, 14.842], [-4.484, -0.409, 14.842], [-6.371, -4.496, 14.842], [-5.192, 7.357, 14.842], [-7.079, 3.27, 14.842], [-8.967, -0.817, 14.842], [-6.843, 0.681, 13.022], [-9.439, 4.36, 13.022], [-3.068, 8.856, 13.022], [-4.956, 4.768, 13.022], [-8.731, -3.406, 13.022], [-2.36, 1.09, 13.022], [-4.248, -2.997, 13.022], [0.0, 0.0, 11.959], [-2.596, 3.678, 11.959], [-4.484, -0.409, 11.959], [-6.371, -4.496, 11.959], [-5.192, 7.357, 11.959], [-7.079, 3.27, 11.959], [-8.967, -0.817, 11.959], [-9.203, 1.771, 10.891], [-8.495, -5.995, 10.891], [-2.124, -1.499, 10.891], [-7.315, 5.858, 10.891], [-2.832, 6.267, 10.891], [-4.72, 2.18, 10.891], [-6.607, -1.907, 10.891], [-4.484, -0.409, 9.061], [-7.079, 3.27, 9.061], [-8.967, -0.817, 9.061], [-2.596, 3.678, 9.061], [-6.371, -4.496, 9.061], [0.0, 0.0, 9.061], [-5.192, 7.357, 9.061], [-9.203, 1.771, 7.935], [-8.495, -5.995, 7.935], [-2.124, -1.499, 7.935], [-7.315, 5.858, 7.935], [-2.832, 6.267, 7.935], [-4.72, 2.18, 7.935], [-6.607, -1.907, 7.935], [-6.843, 0.681, 7.0], [-9.439, 4.36, 7.0], [-3.068, 8.856, 7.0], [-4.956, 4.768, 7.0], [-8.731, -3.406, 7.0], [-2.36, 1.09, 7.0], [-4.248, -2.997, 7.0]]}, "structure_after_dft": {"cell_A": [[-3.304, 11.444, 0.0], [-8.259, -8.583, 0.0], [0.0, 0.0, 34.113]], "symbols": ["Mo", "Se", "Se", "Mo", "Se", "Se", "Mo", "Se", "Se", "Mo", "Se", "Se", "Mo", "Se", "Se", "Mo", "Se", "Se", "Mo", "Se", "Se", "Mo", "Se", "Se", "Mo", "Se", "Se", "Mo", "Se", "Se", "Mo", "Se", "Se", "Mo", "Se", "Se", "Mo", "Se", "Se", "In", "In", "In", "In", "In", "In", "In", "Au", "Au", "Au", "Au", "Au", "Au", "Au", "In", "In", "In", "In", "In", "In", "In", "In", "In", "In", "In", "In", "In", "In", "Au", "Au", "Au", "Au", "Au", "Au", "Au", "In", "In", "In", "In", "In", "In", "In", "In", "In", "In", "In", "In", "In", "In", "Au", "Au", "Au", "Au", "Au", "Au", "Au", "In", "In", "In", "In", "In", "In", "In", "In", "In", "In", "In", "In", "In", "In", "Au", "Au", "Au", "Au", "Au", "Au", "Au", "In", "In", "In", "In", "In", "In", "In"], "positions_A": [[-16.826, -4.242, 25.44], [-16.817, -2.331, 27.088], [-16.825, -2.341, 23.769], [-18.475, -1.384, 25.432], [-18.472, 0.523, 27.085], [-18.479, 0.517, 23.758], [-20.127, 1.472, 25.43], [-20.142, 3.383, 27.083], [-20.12, 3.379, 23.761], [-15.168, -1.383, 25.417], [-15.158, 0.527, 27.059], [-15.181, 0.514, 23.724], [-16.824, 1.469, 25.417], [-16.816, 3.373, 27.082], [-16.832, 3.381, 23.764], [-18.479, 4.331, 25.443], [-18.477, 6.243, 27.1], [-18.474, 6.243, 23.8], [-13.518, 1.473, 25.378], [-13.515, 3.368, 27.054], [-13.521, 3.389, 23.718], [-15.169, 4.329, 25.416], [-15.163, 6.231, 27.089], [-15.171, 6.245, 23.775], [-16.817, 7.196, 25.446], [-16.815, 9.116, 27.08], [-16.819, 9.095, 23.764], [-10.218, 1.476, 25.403], [-10.228, 3.378, 27.071], [-10.209, 3.391, 23.746], [-11.869, 4.338, 25.404], [-11.866, 6.234, 27.081], [-11.865, 6.253, 23.753], [-13.514, 7.195, 25.432], [-13.522, 9.106, 27.082], [-13.51, 9.097, 23.755], [-15.164, 10.058, 25.409], [-15.177, 11.972, 27.05], [-15.163, 11.959, 23.714], [-0.009, -0.009, 20.919], [-2.592, 3.666, 20.85], [-4.472, -0.411, 20.885], [-6.364, -4.493, 20.864], [-5.188, 7.372, 20.883], [-7.083, 3.27, 20.801], [-8.981, -0.812, 20.874], [-4.718, 2.172, 19.797], [-7.305, 5.868, 19.8], [-9.218, 1.773, 19.803], [-2.842, 6.263, 19.814], [-6.607, -1.895, 19.823], [-8.485, -6.01, 19.819], [-2.12, -1.494, 19.806], [-2.36, 1.09, 18.76], [-4.956, 4.768, 18.76], [-6.843, 0.681, 18.76], [-8.731, -3.406, 18.76], [-4.248, -2.997, 18.76], [-9.439, 4.36, 18.76], [-3.068, 8.856, 18.76], [-9.203, 1.771, 16.932], [-8.495, -5.995, 16.932], [-2.124, -1.499, 16.932], [-7.315, 5.858, 16.932], [-2.832, 6.267, 16.932], [-4.72, 2.18, 16.932], [-6.607, -1.907, 16.932], [-2.36, 1.09, 15.884], [-4.956, 4.768, 15.884], [-6.843, 0.681, 15.884], [-8.731, -3.406, 15.884], [-4.248, -2.997, 15.884], [-9.439, 4.36, 15.884], [-3.068, 8.856, 15.884], [0.0, 0.0, 14.87], [-2.596, 3.678, 14.87], [-4.484, -0.409, 14.87], [-6.371, -4.496, 14.87], [-5.192, 7.357, 14.87], [-7.079, 3.27, 14.87], [-8.967, -0.817, 14.87], [-6.843, 0.681, 13.018], [-9.439, 4.36, 13.018], [-3.068, 8.856, 13.018], [-4.956, 4.768, 13.018], [-8.731, -3.406, 13.018], [-2.36, 1.09, 13.018], [-4.248, -2.997, 13.018], [0.0, 0.0, 12.007], [-2.596, 3.678, 12.007], [-4.484, -0.409, 12.007], [-6.371, -4.496, 12.007], [-5.192, 7.357, 12.007], [-7.079, 3.27, 12.007], [-8.967, -0.817, 12.007], [-9.203, 1.771, 10.952], [-8.495, -5.995, 10.952], [-2.124, -1.499, 10.952], [-7.315, 5.858, 10.952], [-2.832, 6.267, 10.952], [-4.72, 2.18, 10.952], [-6.607, -1.907, 10.952], [-4.484, -0.409, 9.143], [-7.079, 3.27, 9.143], [-8.967, -0.817, 9.143], [-2.596, 3.678, 9.143], [-6.371, -4.496, 9.143], [0.0, 0.0, 9.143], [-5.192, 7.357, 9.143], [-9.203, 1.771, 8.068], [-8.495, -5.995, 8.068], [-2.124, -1.499, 8.068], [-7.315, 5.858, 8.068], [-2.832, 6.267, 8.068], [-4.72, 2.18, 8.068], [-6.607, -1.907, 8.068], [-6.843, 0.681, 7.006], [-9.439, 4.36, 7.006], [-3.068, 8.856, 7.006], [-4.956, 4.768, 7.006], [-8.731, -3.406, 7.006], [-2.36, 1.09, 7.006], [-4.248, -2.997, 7.006]]}}], "run_times": ["starting structure from the learned potential PET-MAD, 2 runs (102 to 123 atoms): 38 to 39 s each on 16 vCPUs (AMD EPYC, Intel Xeon).", "r²SCAN+rVV10 relaxation in our DFT code, 2 runs (102 to 123 atoms): 339 to 540 s each on 60 vCPUs (AMD EPYC).", "r²SCAN+rVV10 single point in our DFT code, 2 runs (102 to 123 atoms): 163 to 233 s each on 60 vCPUs (AMD EPYC).", "r²SCAN+rVV10 single points on the whole and its two parts in our DFT code, 2 runs (102 to 123 atoms): 109 to 186 s each on 60 vCPUs (AMD EPYC)."]}